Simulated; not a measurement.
{"formula": "TiFe4Al", "space_group": "F-43m", "property": "magnetic moments under pressure", "method": {"name": "r²SCAN, from cells of slightly less and more volume with the shape and atoms relaxed, at 0 K", "program": "dft", "known_error": "In our tests of r²SCAN on three strongly magnetic metals, the net moment's fall with pressure was within 12% of the measured one in two of them, but three times too small in YFe₂, and in 29 crystals whose d ln m/d ln V was 1 or more, another meta-GGA found no magnetic order in half, and typically differed by a factor of two in the rest."}, "notes": ["The remaining notes are on the crystal's structure and ground state.", "r²SCAN puts the magnetic metals Cr, Fe and Co too low in energy beside many of their compounds, so one that has been made can seem unstable, most of all where that element is among its competing phases.", "r²SCAN can give a metal moments that are too large, or that the real one lacks, and can choose the wrong order."], "structure": {"cell": {"a": 6.74}, "sites": [["Ti", "4a", 0, 0, 0], ["Fe", "16e", 0.6242, 0.6242, 0.6242], ["Al", "4c", 0.25, 0.25, 0.25]], "relaxed_in": "r²SCAN", "starting_structure": "a calculated one from the Alexandria database"}, "values": {"log_moment_slope_with_log_volume": 1.25, "hydrostatic_bulk_modulus_GPa": 153}, "ground_state": {"method": "r²SCAN", "program": "dft", "energy_above_hull_meV_per_atom": 27, "magnetic_order": "ferrimagnetic"}, "notes_on_the_results": {"notes": ["With 2% less and more volume (steps of 0.02 in ln V), and the shape and atoms relaxed, in the same magnetic order, the pressure changes by +3.23 and −2.91 GPa, which is a bulk modulus of 153 GPa.", "The integral of the spin density's size, which is 1.90 μB per atom, changes by −2.49% when squeezed and by +2.51% when stretched, so d ln m/d ln V is 1.25. The net moment changes by −0.071 and +0.074 μB per formula unit."]}, "run_times": {"this_property": ["r²SCAN relaxation in a fixed cell, 3 runs (6 atoms, 11×11×11 k-mesh, spin-polarised): from 8 s (1 step) to 9 s (3 steps) on 16 vCPUs (AMD EPYC), summing to 26 s."]}}